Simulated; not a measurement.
{"formula": "Sr6PtAu2", "space_group": "P2_1/c", "property": "plasma frequency and Fermi velocity", "method": {"name": "r²SCAN", "program": "The DFT code and BoltzTraP2 26.3.1", "known_error": "In our tests on 28 metals, its plasma frequencies missed the measured ones by 13% in the median and were mostly too high, most of all in the magnets Fe and FeSn, at 1.7 and 2.6 times the measured."}, "notes": ["BoltzTraP2 interpolated the bands from 4914 irreducible k-points. The sums over the Fermi surface are at 300 K, without spin–orbit coupling. The plasma frequency is Drude's, unscreened. All electrons are taken to have one mean free path λ, which isn't calculated. Correlations that make electrons heavier are left out."], "values": {"plasma_frequency_eV": 1.93, "rms_fermi_velocity_1e5_m_per_s": 3.02, "resistivity_times_mean_free_path_1e-16_ohm_m2": 42.3, "lowest_plasma_frequency_eV": 1.79, "highest_plasma_frequency_eV": 2.12, "resistivity_times_mean_free_path_along_best_axis_1e-16_ohm_m2": 34.9, "resistivity_times_mean_free_path_along_worst_axis_1e-16_ohm_m2": 48.6}, "structure": {"cell": {"a": 7.493, "b": 8.141, "c": 13.049, "beta": 121.18}, "sites": [["Sr", "4e", 0.0803, 0.0544, 0.2428], ["Sr", "4e", 0.2489, 0.6861, 0.0794], ["Sr", "4e", 0.3858, 0.1776, 0.0647], ["Pt", "2a", 0, 0, 0], ["Au", "4e", 0.3165, 0.1104, 0.7658]], "relaxed_in": "r²SCAN", "starting_structure": "a calculated one from the Alexandria database"}, "ground_state": {"method": "r²SCAN", "program": "dft", "energy_above_hull_meV_per_atom": 17, "magnetic_order": "none"}, "notes_on_the_results": {"notes": ["The plasma frequency is 2.12 eV at 2° from the normal to the ab plane, 1.86 along b and 1.79 at 2° from a, with a root mean square of 1.93. On their own k-mesh, these sums have 0.59 states per eV and atom at the Fermi level.", "The resistivity times λ is 34.9 × 10⁻¹⁶ Ω m² at 4° from the normal to the ab plane, 46.0 along b and 48.6 at 4° from a, with a harmonic mean of 42.3."]}, "run_times": {"this_property": ["r²SCAN single point with band energies, 18 runs (18 atoms, 72 k-points): from 37 s (bands at 40 k-points) to 5.9 min (bands at 819 k-points) on 16 vCPUs, summing to 38 min.", "BoltzTraP2, band interpolation and Boltzmann transport, 5 runs (18 atoms): from 2 s (9 bands, 40 irreducible k-points) to 15 s (10 bands, 1,744 irreducible k-points) on 4 vCPUs (AMD EPYC), summing to 26 s.", "BoltzTraP2, band interpolation and Boltzmann transport (18 atoms, 10 bands, 4,914 irreducible k-points): 52 s on 32 vCPUs (AMD EPYC).", "Together these used 11 vCPU-hours."]}}